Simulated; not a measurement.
{"formula": "CuSb6O8(SO4)2", "space_group": "P-1", "property": "surface energy and band edges", "of": {"face": "(0 1 0)", "termination": "2 O, with Sb at 0.89 Å beneath it as cut"}, "method": {"name": "r²SCAN+rVV10 on a slab, with HSE06 for the band edges that are marked so", "program": "dft", "known_error": "Magnets with a gap are untested, and on ten faces of other crystals ionisation energies were on average 0.8 eV too low in r²SCAN and 0.4 eV off in HSE06, and up to 1.7 and 1.1 too low."}, "notes": ["The slab was started in the crystal's magnetic order, and no other was tried at the face.", "Layers, chains or molecules can stay where the learned potential left them, with forces under the limit, so the outer atoms' moves are unsure.", "The moments are sizes, for each element's outermost atoms, however deep those lie. Each is within a sphere whose radius is about 0.4 of its atom's shortest bond, so a change in that bond at the face changes the value by that alone.", "The slab's atoms weren't shaken in DFT, so any distortion that orders the orbitals at the face may have been missed. In our tests with a U on six faces whose ions have a choice of orbitals, shaking lowered two surface energies, by 12 and 23%.", "The slab is bare and stoichiometric. A learned potential (PET-OMat) chose its cut and starting positions, from which r²SCAN+rVV10 relaxed it, with its middle held. A reconstruction may have been missed.", "The values leave out spin–orbit coupling.", "The remaining notes are on the crystal's structure and ground state.", "r²SCAN binds monovalent Cu in oxides too weakly against divalent Cu and the metal, by about 0.1 eV for each Cu atom in our test against measurement. So it makes Cu₂O unstable against CuO and Cu, though the real one is stable.", "Without a U, the gap in r²SCAN+rVV10 of a compound with moments on an open d shell can be several times too narrow.", "r²SCAN+rVV10 can choose the wrong magnetic order, or give one to a crystal that really has none."], "caution": "Some of these results are doubtful; see the notes after them.", "values": {"surface_energy_J_per_m2": 0.53, "ionisation_energy_eV": 6.88, "electron_affinity_eV": 5.52, "ionisation_energy_hse06_eV": 7.39, "electron_affinity_hse06_eV": 4.48, "gap_at_face_eV": 1.36, "tensile_surface_stress_averaged_over_directions_N_per_m": 0.5, "outer_atoms_move_out_from_slab_middle_A": {"O": {"least": -0.48, "greatest": -0.09}}, "moment_within_spheres_of_topmost_atoms_μB": {"Cu": 0.65}, "their_moment_within_spheres_in_the_crystal_μB": {"Cu": 0.66}}, "structure": {"cell": {"a": 5.514, "b": 7.654, "c": 9.263, "alpha": 96.37, "beta": 93.7, "gamma": 109.89}, "sites": [["Cu", "1a", 0, 0, 0], ["Sb", "2i", 0.2963, 0.9822, 0.7195], ["Sb", "2i", 0.3423, 0.356, 0.303], ["Sb", "2i", 0.3431, 0.6636, 0.9829], ["O", "2i", 0.0361, 0.16, 0.1835], ["O", "2i", 0.058, 0.5187, 0.2715], ["O", "2i", 0.1058, 0.2603, 0.5982], ["O", "2i", 0.2482, 0.8499, 0.2533], ["O", "2i", 0.323, 0.7342, 0.4791], ["O", "2i", 0.3314, 0.129, 0.9227], ["O", "2i", 0.4422, 0.7985, 0.7961], ["O", "2i", 0.4638, 0.48, 0.1278], ["S", "2i", 0.1283, 0.712, 0.3559]], "relaxed_in": "r²SCAN+rVV10", "starting_structure": "a measured one from the Crystallography Open Database", "slab": {"atoms": 100, "thickness_A": 28.5, "surface_cell": {"a": 5.51, "b": 9.26, "gamma": 93.7}}}, "ground_state": {"method": "r²SCAN+rVV10", "program": "dft", "energy_above_hull_meV_per_atom": 10, "magnetic_order": "antiferromagnetic"}, "notes_on_the_results": {"notes": ["Relaxing moves O atoms by up to 1.8 Å, so the values are of a face that has rearranged, and may no longer end as it was cut.", "The cut breaks 7.8 Sb–O (2.27 to 2.33 Å) bonds per nm², besides 3.9 Sb–O (2.98 Å) contacts, for the two new faces together."]}, "run_times": {"this_property": ["The learned potential PET-OMat, first guess at the structure, which DFT may not use (50 atoms): 21 s on 4 vCPUs (AMD EPYC).", "The learned potential PET-OMat, screening and relaxations of candidate slabs, 5 runs: from 16 s (at most 96 atoms) to 26 min (at most 200 atoms, 13 faces) on 16 vCPUs, summing to 47 min.", "r²SCAN+rVV10 relaxation in a fixed cell, 6 runs (spin-polarised, cell with vacuum): from 2.5 min (100 atoms, 3 k-points, 9 steps) to 3.5 min (150 atoms, 6 k-points, 8 steps) on 16 vCPUs (AMD EPYC), summing to 18 min.", "r²SCAN+rVV10 single point, 12 runs (spin-polarised): from 18 s (50 atoms, 16 k-points) to 3.1 min (150 atoms, 4 k-points, cell with vacuum) on 16 vCPUs (AMD EPYC), summing to 16 min.", "r²SCAN+rVV10 single point with band energies, 4 runs (spin-polarised): from 20 s (50 atoms, 12 k-points, bands at 1 k-point) to 8.0 min (150 atoms, 8 k-points, bands at 22 k-points, cell with vacuum) on 16 vCPUs (AMD EPYC), summing to 20 min.", "HSE06 single point with band energies (50 atoms, 12 k-points, bands at 2 k-points, spin-polarised): 97 s on 32 vCPUs (AMD EPYC).", "HSE06 single point, 3 runs (spin-polarised, cell with vacuum): from 3.5 min (50 atoms, 6 k-points) to 9.5 min (100 atoms, 3 k-points) on 16 vCPUs (AMD EPYC), summing to 20 min.", "Together these used 33 vCPU-hours.", "These runs were for 3 cuts of its faces together."]}}